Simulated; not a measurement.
{"formula": "Sc2C", "space_group": "Cmcm", "property": "electric field gradients and quadrupole couplings", "method": {"name": "r²SCAN", "program": "dft", "known_error": "These runs use the DFT code's usual PAW data, as the ground state did."}, "notes": ["The gradients are for atoms at rest. Vzz is the tensor's principal value of largest size. A coupling is the size of eQVzz/h, for the isotope's tabulated quadrupole moment Q (Stone, IAEA, INDC(NDS)-0833, 2021). A site's number counts its element's sites in the structure's order.", "The gradients are those of the magnetic state, whose order, uneven filling of the orbitals or slight distortion can give a site a gradient or an asymmetry that the structure's symmetry forbids. Where it makes a site's atoms differ, the largest is given. An NQR line leaves out the hyperfine field of that order, which would split it."], "caution": "Some of these results are doubtful; see the notes after them.", "values": {"sites": {"Sc1": {"Vzz_1e21_V_per_m2": 5.73, "asymmetry": 0.15, "Vzz_axis": "along c", "isotope": "45Sc", "quadrupole_coupling_size_MHz": 30.5, "highest_NQR_line_MHz": 6.51}, "Sc2": {"Vzz_1e21_V_per_m2": -4.48, "asymmetry": 0.03, "Vzz_axis": "along c (towards a neighbouring C)", "isotope": "45Sc", "quadrupole_coupling_size_MHz": 23.8, "highest_NQR_line_MHz": 5.1}, "C": {"Vzz_1e21_V_per_m2": 0.73, "asymmetry": 0.7}}}, "structure": {"cell": {"a": 3.301, "b": 14.124, "c": 4.682}, "sites": [["Sc", "4c", 0, 0.0822, 0.25], ["Sc", "4c", 0, 0.2998, 0.25], ["C", "4c", 0, 0.6861, 0.25]], "relaxed_in": "r²SCAN", "starting_structure": "a calculated one from the Alexandria database"}, "ground_state": {"method": "r²SCAN", "program": "dft", "energy_above_hull_meV_per_atom": 90, "magnetic_order": "ferromagnetic", "kind_of_order_is_decided_in_this_method": false}, "notes_on_the_results": {"notes": ["At C, a coarser mesh of k-points may change the gradient by up to a quarter, or by 0.04 × 10²¹ V/m² where it is small.", "The remaining notes are on the crystal's structure and ground state.", "The crystal lies 90 meV per atom above another structure of this formula, one built by analogy with a form of Lu₂C, in space group R-3m.", "The magnetic order is undecided, since a rougher run with opposed spins, which are slight within the atomic spheres, ended near or below parallel spins and wasn't followed up. DFT often gives a metal weak moments that the real one lacks, so this one's may not be real."]}, "run_times": {"this_property": ["r²SCAN single point with electric field gradients (6 atoms, 3,600 k-points, spin-polarised): 2.8 min on 4 vCPUs (Intel Xeon).", "r²SCAN single point with electric field gradients on a coarser k-mesh as a check (6 atoms, 1,800 k-points, spin-polarised): 3.0 min on 4 vCPUs (Intel Xeon).", "Together these used 24 vCPU-minutes."]}}